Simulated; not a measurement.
{"formula": "Pt2ZrGa", "space_group": "P6_3/mmc", "property": "optical response and colour of a metal", "method": {"name": "r²SCAN", "program": "dft", "known_error": "In our tests on 21 metals, its reflectance near 633 nm missed the measured one by 4 percentage points in the median, but by 19 to 28 in copper, TiN and AuAl₂, and in an earlier test by 38 in VN."}, "notes": ["The spectrum is that of independent particles, without local fields or spin–orbit coupling. The free electrons' damping isn't calculated, but taken as 0.1 eV. The transitions between bands are smeared by 0.1 eV, and their lifetimes, which would smooth peaks and dips, are left out.", "A reflectance is a flat surface's at normal incidence, and the colour is that of its mirror reflection in daylight. They and ε are means over polarisations. The film is free-standing and has that mean ε, and the sunlight is AM1.5G. The sphere is far smaller than the wavelength, and a value for a range is a mean over photon energy. The dip is the lowest clear local minimum from 390 to 750 nm, and its place is only rough.", "The lowest plasmon is taken as the first energy at which ε₁ rises through zero with an ε₂ under 2, or under 5 if that zero is sharp. The strongest peak of energy loss can lie far higher. Over 8 eV ε₁ often grazes zero, so the plasmon can be many eV wide, and another zero could have counted. Its energy hasn't been tested against measurement."], "caution": "The crystal's structure or ground state is in some doubt; see the notes after the results.", "values": {"unscreened_plasma_energy_of_free_electrons_eV": 4.37, "least_unscreened_plasma_energy_over_polarisations_eV": 3.04, "polarisation_of_plasmon_and_onset": "across c", "lowest_plasmon_eV": 14.18, "interband_onset_eV": null, "reflectance_percent": {"450 nm": 51, "550 nm": 38, "633 nm": 37, "650 nm": 38}, "permittivity_at_633_nm": {"ε1": 8.0, "ε2": 10}, "dip_in_reflectance": {"wavelength_nm": 600, "reflectance_percent": 36}, "interband_ε2": {"0.5 eV": 29, "0.75 eV": 13, "1 eV": 8.7, "1.25 eV": 18, "1.5 eV": 15, "2 eV": 9.8, "3 eV": 22, "5 eV": 10}, "colour_CIELAB": {"L*": 68, "a*": 3, "b*": -13, "C*": 13}, "sunlight_absorbed_by_an_opaque_piece_percent": 52, "daylight_through_a_10_nm_film_percent": 35, "width_of_hyperbolic_range_eV": 0.07, "absorption_of_a_small_sphere_in_water_um2_per_um3": {"400 to 700 nm": 9.0, "700 to 1350 nm": 6.9}, "mean_interband_ε2_from_800_to_2500_nm": 15}, "structure": {"cell": {"a": 4.29, "c": 8.645}, "sites": [["Pt", "4f", "1/3", "2/3", 0.5878], ["Zr", "2c", "1/3", "2/3", 0.25], ["Ga", "2a", 0, 0, 0]], "relaxed_in": "r²SCAN", "starting_structure": "a guess, made by putting other elements into a known structure and scaling its cell"}, "ground_state": {"method": "r²SCAN", "program": "dft", "energy_above_hull_meV_per_atom": 0, "magnetic_order": "none"}, "notes_on_the_results": {"notes": ["The free electrons' plasma energy is 4.37 eV (4.9 across c and 3.0 along c). The plasmon is given for light polarised across c, where the crystal conducts best. That polarisation's ε₁ first rises through zero at 1.09 eV, but with an ε₂ of 15 that is too damped to count as a plasmon. The lowest zero that is sharp, or has little loss, is the plasmon at 14.18 eV.", "Up to 8 eV, the mean ε₂ of the transitions between bands has local peaks of 19 at 1.3 eV, 25 at 2.9 eV and 11 at 5.9 eV. For light polarised across c, the ε₂ of the transitions between bands is already over 1 at 0.3 eV, the lowest energy that is looked at, so no onset is given. A clear window, in which it stays under 1 just above the plasmon, is looked for only where the plasmon lies under 5 eV.", "At 633 nm, by axis, ε is 4.4 + 8.5i across c and 15 + 14i along c. Depending on the polarisation, it reflects 33% across c and 44% along c, a contrast of 10 points by the unrounded values.", "Between 0.5 and 5 eV, a small sphere of it in water absorbs with its most prominent peak at 1.81 eV, where its cross-section for each volume is 12 μm² per μm³ and ε is 1.6 + 10i for the polarisation that absorbs most. By 5 eV that cross-section has risen further, to 48. The sphere's plasmon needs ε₁ near −3.5 and a small ε₂.", "From 0.85 eV to 0.92 eV the crystal is hyperbolic: ε₁ is negative for one polarisation and positive for another, and in both larger in size than ε₂. The loss matters least at 0.86 eV, where ε is −21 + 16i across c and 6.2 + 4.9i along c. Its lower end is set by the positive ε₁, and just beyond it ε is 5.0 + 5.1i along c. Its upper end is set by the negative ε₁, and just beyond it ε is −13 + 14i across c.", "The remaining notes are on the crystal's structure and ground state.", "Learned potentials relaxed some other structures of this formula and put them higher, and DFT didn't calculate them, so one may still be lower."]}, "run_times": {"this_property": ["r²SCAN single point with independent-particle optics (8 atoms, 500 k-points, 134 bands, k·p interpolation between the k-points): 88 s on 4 vCPUs (Intel Xeon)."]}}